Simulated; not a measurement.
{"series": "A molecule breaks one of a surface atom's bonds (the etchant: HF; the proton's relay: none; the atom's end groups: F₂; the atom's bonds to the solid: 2; the earlier steps: 1 × HF; the kind of bond: one to the solid)", "what_changes": "the surface and its site, and where an atom has unlike bonds the one that breaks", "about": "These values are gathered from the members' own records, and the series may have further members that aren't given here. A pair of members is compared in the methods that have both. The methods disagree on it if two put it in opposite orders, each by more than any stated margin, and it's otherwise too close to tell if one is within that margin. Signs are counted likewise. A percentage is null where the mean size is within the margin. Agreement between methods doesn't show that they're right.", "quantities": [{"quantity": "the barrier from the lowest earlier minimum on the surface to the saddle, in eV", "methods_and_checks": [{"for": ["Si(100)-(2×1), with one H on each dimer atom; site 1; (*Si)₂SiF₂; bond to *Si (a back bond)", "Si(111), with one H on each top Si atom; site 1; (*Si)₂SiF₂; bond to *Si (a back bond)", "Si₀.₅Ge₀.₅(100)-(2×1), with one H on each dimer atom; site 1; (*Ge)₂GeF₂; bond to *Ge (a back bond)", "Si₀.₅Ge₀.₅(100)-(2×1), with one H on each dimer atom; site 2; (*Ge)(*Si)SiF₂; bond to *Ge (a back bond)", "Si₀.₅Ge₀.₅(100)-(2×1), with one H on each dimer atom; site 3; (*Si)₂GeF₂; bond to *Si (a back bond)", "Si₀.₅Ge₀.₅(100)-(2×1), with one H on each dimer atom; site 4; (*Ge)₂SiF₂; bond to *Ge (a back bond)", "amorphous SiO₂ with 4.1 OH per nm²; site 1; (*O)₂SiF₂; bond to *O (a back bond)", "amorphous SiO₂ with 4.1 OH per nm²; site 3; (*O)₂SiF₂; bond to *O (a back bond)", "α-cristobalite SiO₂(101) with 4.9 single silanols per nm²; site 1; (*O)₂SiF₂; bond to *O (a back bond)"], "about": "Plane-wave PAW DFT on slabs in the DFT code, with no zero-point terms. A learned potential proposed the structures, r²SCAN+rVV10 converged them, and any other method is a single point on those. Where 17 saddles from the same search were set against experiments, mostly for small molecules on silicon and metals, r²SCAN+rVV10's energy from the gas was off by 0.38 eV on average (70% of their mean size), and too low in 16. Against seven measured activation energies of eliminations from silanes, halodisilanes and germanes in the gas, r²SCAN+rVV10 with zero-point terms was off by 0.18 eV on average (8%), and missed our mark on the changes between like reactions (0.28 eV off, or about 100% of their mean size). On those molecules ωB97M-V (7%) and CCSD(T) (5%) met our marks. The highest step of one atom's removal didn't predict the measured activation energies of eight whole etches of Si and SiO₂, and missed our mark. Three of those, all by halogens or their atoms, had a stage for which no path to a stable product was found, and the other five were off by 0.8 eV on average (about 80%). RPBE has no dispersion term, so can put a state that dispersion binds, as it does a large adsorbed molecule, far too high. The methods' agreement is therefore also counted without it. A value “on a cluster” is a hybrid's on the slab, corrected to the named method on a cluster that is cut from it, and so isn't independent of that hybrid's."}, {"for": ["β-Si₃N₄(0001) with 6.0 NH₂ and 6.0 NH per nm²; site 1; (*N)₂SiF₂; bond to *N (a back bond)"], "about": "Plane-wave PAW DFT on slabs in the DFT code, with no zero-point terms. A learned potential proposed the structures, r²SCAN+rVV10 converged them, and any other method is a single point on those. Where 17 saddles from the same search were set against experiments, mostly for small molecules on silicon and metals, r²SCAN+rVV10's energy from the gas was off by 0.38 eV on average (70% of their mean size), and too low in 16. Against seven measured activation energies of eliminations from silanes, halodisilanes and germanes in the gas, r²SCAN+rVV10 with zero-point terms was off by 0.18 eV on average (8%), and missed our mark on the changes between like reactions (0.28 eV off, or about 100% of their mean size). On those molecules ωB97M-V (7%) and CCSD(T) (5%) met our marks. The highest step of one atom's removal didn't predict the measured activation energies of eight whole etches of Si and SiO₂, and missed our mark. Three of those, all by halogens or their atoms, had a stage for which no path to a stable product was found, and the other five were off by 0.8 eV on average (about 80%). RPBE has no dispersion term, so can put a state that dispersion binds, as it does a large adsorbed molecule, far too high. The methods' agreement is therefore also counted without it."}], "members": [{"member": "Si(100)-(2×1), with one H on each dimer atom; site 1; (*Si)₂SiF₂; bond to *Si (a back bond)", "note": "Its own record lists a doubt.", "r²SCAN+rVV10": 1.44, "CCSD(T) on a cluster": 1.87, "HSE06-D3(BJ)": 1.65, "rev-vdW-DF2": 1.45, "RPBE": 1.53, "ωB97M-V": 1.73}, {"member": "Si(111), with one H on each top Si atom; site 1; (*Si)₂SiF₂; bond to *Si (a back bond)", "r²SCAN+rVV10": 1.18, "CCSD(T) on a cluster": 1.62, "HSE06-D3(BJ)": 1.41, "rev-vdW-DF2": 1.23, "RPBE": 1.46, "ωB97M-V": 1.49}, {"member": "Si₀.₅Ge₀.₅(100)-(2×1), with one H on each dimer atom; site 1; (*Ge)₂GeF₂; bond to *Ge (a back bond)", "note": "Its own record lists a doubt.", "r²SCAN+rVV10": 1.84, "CCSD(T) on a cluster": 2.26, "HSE06-D3(BJ)": 2.02, "rev-vdW-DF2": 1.78, "RPBE": 1.8, "ωB97M-V": 2.13}, {"member": "Si₀.₅Ge₀.₅(100)-(2×1), with one H on each dimer atom; site 2; (*Ge)(*Si)SiF₂; bond to *Ge (a back bond)", "note": "Its own record lists a doubt.", "r²SCAN+rVV10": 1.42, "CCSD(T) on a cluster": 1.82, "HSE06-D3(BJ)": 1.62, "rev-vdW-DF2": 1.41, "RPBE": 1.5, "ωB97M-V": 1.7}, {"member": "Si₀.₅Ge₀.₅(100)-(2×1), with one H on each dimer atom; site 3; (*Si)₂GeF₂; bond to *Si (a back bond)", "note": "Its own record lists a doubt.", "r²SCAN+rVV10": 1.89, "CCSD(T) on a cluster": 2.34, "HSE06-D3(BJ)": 2.09, "rev-vdW-DF2": 1.85, "RPBE": 1.9, "ωB97M-V": 2.21}, {"member": "Si₀.₅Ge₀.₅(100)-(2×1), with one H on each dimer atom; site 4; (*Ge)₂SiF₂; bond to *Ge (a back bond)", "note": "Its own record lists a doubt.", "r²SCAN+rVV10": 1.37, "CCSD(T) on a cluster": 1.77, "HSE06-D3(BJ)": 1.57, "rev-vdW-DF2": 1.35, "RPBE": 1.45, "ωB97M-V": 1.67}, {"member": "amorphous SiO₂ with 4.1 OH per nm²; site 1; (*O)₂SiF₂; bond to *O (a back bond)", "note": "Its own record lists a doubt.", "r²SCAN+rVV10": 1.34, "CCSD(T) on a cluster": 1.53, "HSE06-D3(BJ)": 1.43, "rev-vdW-DF2": 1.32, "RPBE": 1.41, "ωB97M-V": 1.43}, {"member": "amorphous SiO₂ with 4.1 OH per nm²; site 3; (*O)₂SiF₂; bond to *O (a back bond)", "note": "Its own record lists a doubt.", "r²SCAN+rVV10": 1.46, "CCSD(T) on a cluster": 1.63, "HSE06-D3(BJ)": 1.55, "rev-vdW-DF2": 1.45, "RPBE": 1.47, "ωB97M-V": 1.51}, {"member": "α-cristobalite SiO₂(101) with 4.9 single silanols per nm²; site 1; (*O)₂SiF₂; bond to *O (a back bond)", "note": "Its own record lists a doubt.", "r²SCAN+rVV10": 1.37, "CCSD(T) on a cluster": 1.58, "HSE06-D3(BJ)": 1.48, "rev-vdW-DF2": 1.39, "RPBE": 1.59, "ωB97M-V": 1.43}, {"member": "β-Si₃N₄(0001) with 6.0 NH₂ and 6.0 NH per nm²; site 1; (*N)₂SiF₂; bond to *N (a back bond)", "note": "Its own record lists a doubt.", "r²SCAN+rVV10": 1.11, "HSE06-D3(BJ)": 1.29, "rev-vdW-DF2": 1.18, "RPBE": 1.57, "ωB97M-V": 1.09}], "agreement": {"margin": 0.03, "all methods but CCSD(T) on a cluster and RPBE": {"on_each_member's_sign": {"agree": 10, "disagree": 0}, "on_each_pair's_order": {"agree": 33, "disagree": 5, "too_close_to_tell": 7}}, "all methods": {"on_each_member's_sign": {"agree": 10, "disagree": 0}, "on_each_pair's_order": {"agree": 23, "disagree": 14, "too_close_to_tell": 8}}, "HSE06-D3(BJ) against r²SCAN+rVV10": {"on_each_member's_sign": {"agree": 10, "disagree": 0}, "on_each_pair's_order": {"agree": 37, "disagree": 1, "too_close_to_tell": 7}, "mean_difference": 0.169, "mean_absolute_difference_as_percent_of_the_mean_size": 11.7, "mean_absolute_difference_in_changes_between_members_as_percent_of_their_mean_size": 21.0}, "rev-vdW-DF2 against r²SCAN+rVV10": {"on_each_member's_sign": {"agree": 10, "disagree": 0}, "on_each_pair's_order": {"agree": 39, "disagree": 0, "too_close_to_tell": 6}, "mean_difference": -0.001, "mean_absolute_difference_as_percent_of_the_mean_size": 2.1, "mean_absolute_difference_in_changes_between_members_as_percent_of_their_mean_size": 16.7}, "ωB97M-V against r²SCAN+rVV10": {"on_each_member's_sign": {"agree": 10, "disagree": 0}, "on_each_pair's_order": {"agree": 34, "disagree": 4, "too_close_to_tell": 7}, "mean_difference": 0.197, "mean_absolute_difference_as_percent_of_the_mean_size": 13.9, "mean_absolute_difference_in_changes_between_members_as_percent_of_their_mean_size": 53.5}, "RPBE against r²SCAN+rVV10": {"on_each_member's_sign": {"agree": 10, "disagree": 0}, "on_each_pair's_order": {"agree": 25, "disagree": 10, "too_close_to_tell": 10}, "mean_difference": 0.126, "mean_absolute_difference_as_percent_of_the_mean_size": 9.3, "mean_absolute_difference_in_changes_between_members_as_percent_of_their_mean_size": 60.0}, "CCSD(T) on a cluster against r²SCAN+rVV10": {"on_each_member's_sign": {"agree": 9, "disagree": 0}, "on_each_pair's_order": {"agree": 26, "disagree": 4, "too_close_to_tell": 6}, "mean_difference": 0.346, "mean_absolute_difference_as_percent_of_the_mean_size": 23.4, "mean_absolute_difference_in_changes_between_members_as_percent_of_their_mean_size": 50.8}}}, {"quantity": "the largest rise on the whole way from the reactants to the products, any desorption included, in eV", "methods_and_checks": [{"for": ["Si(100)-(2×1), with one H on each dimer atom; site 1; (*Si)₂SiF₂; bond to *Si (a back bond)", "Si(111), with one H on each top Si atom; site 1; (*Si)₂SiF₂; bond to *Si (a back bond)", "Si₀.₅Ge₀.₅(100)-(2×1), with one H on each dimer atom; site 1; (*Ge)₂GeF₂; bond to *Ge (a back bond)", "Si₀.₅Ge₀.₅(100)-(2×1), with one H on each dimer atom; site 2; (*Ge)(*Si)SiF₂; bond to *Ge (a back bond)", "Si₀.₅Ge₀.₅(100)-(2×1), with one H on each dimer atom; site 3; (*Si)₂GeF₂; bond to *Si (a back bond)", "Si₀.₅Ge₀.₅(100)-(2×1), with one H on each dimer atom; site 4; (*Ge)₂SiF₂; bond to *Ge (a back bond)", "amorphous SiO₂ with 4.1 OH per nm²; site 1; (*O)₂SiF₂; bond to *O (a back bond)", "amorphous SiO₂ with 4.1 OH per nm²; site 3; (*O)₂SiF₂; bond to *O (a back bond)", "α-cristobalite SiO₂(101) with 4.9 single silanols per nm²; site 1; (*O)₂SiF₂; bond to *O (a back bond)"], "about": "Plane-wave PAW DFT on slabs in the DFT code, with no zero-point terms. A learned potential proposed the structures, r²SCAN+rVV10 converged them, and any other method is a single point on those. Where 17 saddles from the same search were set against experiments, mostly for small molecules on silicon and metals, r²SCAN+rVV10's energy from the gas was off by 0.38 eV on average (70% of their mean size), and too low in 16. Against seven measured activation energies of eliminations from silanes, halodisilanes and germanes in the gas, r²SCAN+rVV10 with zero-point terms was off by 0.18 eV on average (8%), and missed our mark on the changes between like reactions (0.28 eV off, or about 100% of their mean size). On those molecules ωB97M-V (7%) and CCSD(T) (5%) met our marks. The highest step of one atom's removal didn't predict the measured activation energies of eight whole etches of Si and SiO₂, and missed our mark. Three of those, all by halogens or their atoms, had a stage for which no path to a stable product was found, and the other five were off by 0.8 eV on average (about 80%). RPBE has no dispersion term, so can put a state that dispersion binds, as it does a large adsorbed molecule, far too high. The methods' agreement is therefore also counted without it. A value “on a cluster” is a hybrid's on the slab, corrected to the named method on a cluster that is cut from it, and so isn't independent of that hybrid's."}, {"for": ["β-Si₃N₄(0001) with 6.0 NH₂ and 6.0 NH per nm²; site 1; (*N)₂SiF₂; bond to *N (a back bond)"], "about": "Plane-wave PAW DFT on slabs in the DFT code, with no zero-point terms. A learned potential proposed the structures, r²SCAN+rVV10 converged them, and any other method is a single point on those. Where 17 saddles from the same search were set against experiments, mostly for small molecules on silicon and metals, r²SCAN+rVV10's energy from the gas was off by 0.38 eV on average (70% of their mean size), and too low in 16. Against seven measured activation energies of eliminations from silanes, halodisilanes and germanes in the gas, r²SCAN+rVV10 with zero-point terms was off by 0.18 eV on average (8%), and missed our mark on the changes between like reactions (0.28 eV off, or about 100% of their mean size). On those molecules ωB97M-V (7%) and CCSD(T) (5%) met our marks. The highest step of one atom's removal didn't predict the measured activation energies of eight whole etches of Si and SiO₂, and missed our mark. Three of those, all by halogens or their atoms, had a stage for which no path to a stable product was found, and the other five were off by 0.8 eV on average (about 80%). RPBE has no dispersion term, so can put a state that dispersion binds, as it does a large adsorbed molecule, far too high. The methods' agreement is therefore also counted without it."}], "members": [{"member": "Si(100)-(2×1), with one H on each dimer atom; site 1; (*Si)₂SiF₂; bond to *Si (a back bond)", "note": "Its own record lists a doubt.", "r²SCAN+rVV10": 1.44, "CCSD(T) on a cluster": 1.87, "HSE06-D3(BJ)": 1.65, "rev-vdW-DF2": 1.45, "RPBE": 1.53, "ωB97M-V": 1.73}, {"member": "Si(111), with one H on each top Si atom; site 1; (*Si)₂SiF₂; bond to *Si (a back bond)", "r²SCAN+rVV10": 1.18, "CCSD(T) on a cluster": 1.62, "HSE06-D3(BJ)": 1.41, "rev-vdW-DF2": 1.23, "RPBE": 1.46, "ωB97M-V": 1.49}, {"member": "Si₀.₅Ge₀.₅(100)-(2×1), with one H on each dimer atom; site 1; (*Ge)₂GeF₂; bond to *Ge (a back bond)", "note": "Its own record lists a doubt.", "r²SCAN+rVV10": 1.84, "CCSD(T) on a cluster": 2.26, "HSE06-D3(BJ)": 2.02, "rev-vdW-DF2": 1.78, "RPBE": 1.8, "ωB97M-V": 2.13}, {"member": "Si₀.₅Ge₀.₅(100)-(2×1), with one H on each dimer atom; site 2; (*Ge)(*Si)SiF₂; bond to *Ge (a back bond)", "note": "Its own record lists a doubt.", "r²SCAN+rVV10": 1.42, "CCSD(T) on a cluster": 1.82, "HSE06-D3(BJ)": 1.62, "rev-vdW-DF2": 1.41, "RPBE": 1.5, "ωB97M-V": 1.7}, {"member": "Si₀.₅Ge₀.₅(100)-(2×1), with one H on each dimer atom; site 3; (*Si)₂GeF₂; bond to *Si (a back bond)", "note": "Its own record lists a doubt.", "r²SCAN+rVV10": 1.89, "CCSD(T) on a cluster": 2.34, "HSE06-D3(BJ)": 2.09, "rev-vdW-DF2": 1.85, "RPBE": 1.9, "ωB97M-V": 2.21}, {"member": "Si₀.₅Ge₀.₅(100)-(2×1), with one H on each dimer atom; site 4; (*Ge)₂SiF₂; bond to *Ge (a back bond)", "note": "Its own record lists a doubt.", "r²SCAN+rVV10": 1.37, "CCSD(T) on a cluster": 1.77, "HSE06-D3(BJ)": 1.57, "rev-vdW-DF2": 1.35, "RPBE": 1.45, "ωB97M-V": 1.67}, {"member": "amorphous SiO₂ with 4.1 OH per nm²; site 1; (*O)₂SiF₂; bond to *O (a back bond)", "note": "Its own record lists a doubt.", "r²SCAN+rVV10": 1.34, "CCSD(T) on a cluster": 1.53, "HSE06-D3(BJ)": 1.43, "rev-vdW-DF2": 1.32, "RPBE": 1.41, "ωB97M-V": 1.43}, {"member": "amorphous SiO₂ with 4.1 OH per nm²; site 3; (*O)₂SiF₂; bond to *O (a back bond)", "note": "Its own record lists a doubt.", "r²SCAN+rVV10": 1.46, "CCSD(T) on a cluster": 1.63, "HSE06-D3(BJ)": 1.55, "rev-vdW-DF2": 1.45, "RPBE": 1.47, "ωB97M-V": 1.51}, {"member": "α-cristobalite SiO₂(101) with 4.9 single silanols per nm²; site 1; (*O)₂SiF₂; bond to *O (a back bond)", "note": "Its own record lists a doubt.", "r²SCAN+rVV10": 1.37, "CCSD(T) on a cluster": 1.58, "HSE06-D3(BJ)": 1.48, "rev-vdW-DF2": 1.39, "RPBE": 1.59, "ωB97M-V": 1.43}, {"member": "β-Si₃N₄(0001) with 6.0 NH₂ and 6.0 NH per nm²; site 1; (*N)₂SiF₂; bond to *N (a back bond)", "note": "Its own record lists a doubt.", "r²SCAN+rVV10": 1.11, "HSE06-D3(BJ)": 1.29, "rev-vdW-DF2": 1.18, "RPBE": 1.57, "ωB97M-V": 1.09}], "agreement": {"margin": 0.03, "all methods but CCSD(T) on a cluster and RPBE": {"on_each_member's_sign": {"agree": 10, "disagree": 0}, "on_each_pair's_order": {"agree": 33, "disagree": 5, "too_close_to_tell": 7}}, "all methods": {"on_each_member's_sign": {"agree": 10, "disagree": 0}, "on_each_pair's_order": {"agree": 23, "disagree": 14, "too_close_to_tell": 8}}, "HSE06-D3(BJ) against r²SCAN+rVV10": {"on_each_member's_sign": {"agree": 10, "disagree": 0}, "on_each_pair's_order": {"agree": 37, "disagree": 1, "too_close_to_tell": 7}, "mean_difference": 0.169, "mean_absolute_difference_as_percent_of_the_mean_size": 11.7, "mean_absolute_difference_in_changes_between_members_as_percent_of_their_mean_size": 21.0}, "rev-vdW-DF2 against r²SCAN+rVV10": {"on_each_member's_sign": {"agree": 10, "disagree": 0}, "on_each_pair's_order": {"agree": 39, "disagree": 0, "too_close_to_tell": 6}, "mean_difference": -0.001, "mean_absolute_difference_as_percent_of_the_mean_size": 2.1, "mean_absolute_difference_in_changes_between_members_as_percent_of_their_mean_size": 16.7}, "ωB97M-V against r²SCAN+rVV10": {"on_each_member's_sign": {"agree": 10, "disagree": 0}, "on_each_pair's_order": {"agree": 34, "disagree": 4, "too_close_to_tell": 7}, "mean_difference": 0.197, "mean_absolute_difference_as_percent_of_the_mean_size": 13.9, "mean_absolute_difference_in_changes_between_members_as_percent_of_their_mean_size": 53.5}, "RPBE against r²SCAN+rVV10": {"on_each_member's_sign": {"agree": 10, "disagree": 0}, "on_each_pair's_order": {"agree": 25, "disagree": 10, "too_close_to_tell": 10}, "mean_difference": 0.126, "mean_absolute_difference_as_percent_of_the_mean_size": 9.3, "mean_absolute_difference_in_changes_between_members_as_percent_of_their_mean_size": 60.0}, "CCSD(T) on a cluster against r²SCAN+rVV10": {"on_each_member's_sign": {"agree": 9, "disagree": 0}, "on_each_pair's_order": {"agree": 26, "disagree": 4, "too_close_to_tell": 6}, "mean_difference": 0.346, "mean_absolute_difference_as_percent_of_the_mean_size": 23.4, "mean_absolute_difference_in_changes_between_members_as_percent_of_their_mean_size": 50.8}}}, {"quantity": "the saddle's energy from the gas, in eV", "methods_and_checks": [{"for": ["Si(100)-(2×1), with one H on each dimer atom; site 1; (*Si)₂SiF₂; bond to *Si (a back bond)", "Si(111), with one H on each top Si atom; site 1; (*Si)₂SiF₂; bond to *Si (a back bond)", "Si₀.₅Ge₀.₅(100)-(2×1), with one H on each dimer atom; site 1; (*Ge)₂GeF₂; bond to *Ge (a back bond)", "Si₀.₅Ge₀.₅(100)-(2×1), with one H on each dimer atom; site 2; (*Ge)(*Si)SiF₂; bond to *Ge (a back bond)", "Si₀.₅Ge₀.₅(100)-(2×1), with one H on each dimer atom; site 3; (*Si)₂GeF₂; bond to *Si (a back bond)", "Si₀.₅Ge₀.₅(100)-(2×1), with one H on each dimer atom; site 4; (*Ge)₂SiF₂; bond to *Ge (a back bond)", "amorphous SiO₂ with 4.1 OH per nm²; site 1; (*O)₂SiF₂; bond to *O (a back bond)", "amorphous SiO₂ with 4.1 OH per nm²; site 3; (*O)₂SiF₂; bond to *O (a back bond)", "α-cristobalite SiO₂(101) with 4.9 single silanols per nm²; site 1; (*O)₂SiF₂; bond to *O (a back bond)"], "about": "Plane-wave PAW DFT on slabs in the DFT code, with no zero-point terms. A learned potential proposed the structures, r²SCAN+rVV10 converged them, and any other method is a single point on those. Where 17 saddles from the same search were set against experiments, mostly for small molecules on silicon and metals, r²SCAN+rVV10's energy from the gas was off by 0.38 eV on average (70% of their mean size), and too low in 16. Against seven measured activation energies of eliminations from silanes, halodisilanes and germanes in the gas, r²SCAN+rVV10 with zero-point terms was off by 0.18 eV on average (8%), and missed our mark on the changes between like reactions (0.28 eV off, or about 100% of their mean size). On those molecules ωB97M-V (7%) and CCSD(T) (5%) met our marks. The highest step of one atom's removal didn't predict the measured activation energies of eight whole etches of Si and SiO₂, and missed our mark. Three of those, all by halogens or their atoms, had a stage for which no path to a stable product was found, and the other five were off by 0.8 eV on average (about 80%). RPBE has no dispersion term, so can put a state that dispersion binds, as it does a large adsorbed molecule, far too high. The methods' agreement is therefore also counted without it. A value “on a cluster” is a hybrid's on the slab, corrected to the named method on a cluster that is cut from it, and so isn't independent of that hybrid's."}, {"for": ["β-Si₃N₄(0001) with 6.0 NH₂ and 6.0 NH per nm²; site 1; (*N)₂SiF₂; bond to *N (a back bond)"], "about": "Plane-wave PAW DFT on slabs in the DFT code, with no zero-point terms. A learned potential proposed the structures, r²SCAN+rVV10 converged them, and any other method is a single point on those. Where 17 saddles from the same search were set against experiments, mostly for small molecules on silicon and metals, r²SCAN+rVV10's energy from the gas was off by 0.38 eV on average (70% of their mean size), and too low in 16. Against seven measured activation energies of eliminations from silanes, halodisilanes and germanes in the gas, r²SCAN+rVV10 with zero-point terms was off by 0.18 eV on average (8%), and missed our mark on the changes between like reactions (0.28 eV off, or about 100% of their mean size). On those molecules ωB97M-V (7%) and CCSD(T) (5%) met our marks. The highest step of one atom's removal didn't predict the measured activation energies of eight whole etches of Si and SiO₂, and missed our mark. Three of those, all by halogens or their atoms, had a stage for which no path to a stable product was found, and the other five were off by 0.8 eV on average (about 80%). RPBE has no dispersion term, so can put a state that dispersion binds, as it does a large adsorbed molecule, far too high. The methods' agreement is therefore also counted without it."}], "members": [{"member": "Si(100)-(2×1), with one H on each dimer atom; site 1; (*Si)₂SiF₂; bond to *Si (a back bond)", "note": "Its own record lists a doubt.", "r²SCAN+rVV10": 1.14, "CCSD(T) on a cluster": 1.6, "HSE06-D3(BJ)": 1.4, "rev-vdW-DF2": 1.2, "RPBE": 1.55, "ωB97M-V": 1.45}, {"member": "Si(111), with one H on each top Si atom; site 1; (*Si)₂SiF₂; bond to *Si (a back bond)", "r²SCAN+rVV10": 0.9, "CCSD(T) on a cluster": 1.38, "HSE06-D3(BJ)": 1.17, "rev-vdW-DF2": 0.98, "RPBE": 1.39, "ωB97M-V": 1.24}, {"member": "Si₀.₅Ge₀.₅(100)-(2×1), with one H on each dimer atom; site 1; (*Ge)₂GeF₂; bond to *Ge (a back bond)", "note": "Its own record lists a doubt.", "r²SCAN+rVV10": 1.36, "CCSD(T) on a cluster": 1.84, "HSE06-D3(BJ)": 1.63, "rev-vdW-DF2": 1.36, "RPBE": 1.66, "ωB97M-V": 1.69}, {"member": "Si₀.₅Ge₀.₅(100)-(2×1), with one H on each dimer atom; site 2; (*Ge)(*Si)SiF₂; bond to *Ge (a back bond)", "note": "Its own record lists a doubt.", "r²SCAN+rVV10": 1.12, "CCSD(T) on a cluster": 1.55, "HSE06-D3(BJ)": 1.38, "rev-vdW-DF2": 1.17, "RPBE": 1.52, "ωB97M-V": 1.42}, {"member": "Si₀.₅Ge₀.₅(100)-(2×1), with one H on each dimer atom; site 3; (*Si)₂GeF₂; bond to *Si (a back bond)", "note": "Its own record lists a doubt.", "r²SCAN+rVV10": 1.43, "CCSD(T) on a cluster": 1.93, "HSE06-D3(BJ)": 1.7, "rev-vdW-DF2": 1.45, "RPBE": 1.78, "ωB97M-V": 1.78}, {"member": "Si₀.₅Ge₀.₅(100)-(2×1), with one H on each dimer atom; site 4; (*Ge)₂SiF₂; bond to *Ge (a back bond)", "note": "Its own record lists a doubt.", "r²SCAN+rVV10": 1.07, "CCSD(T) on a cluster": 1.52, "HSE06-D3(BJ)": 1.33, "rev-vdW-DF2": 1.12, "RPBE": 1.47, "ωB97M-V": 1.39}, {"member": "amorphous SiO₂ with 4.1 OH per nm²; site 1; (*O)₂SiF₂; bond to *O (a back bond)", "note": "Its own record lists a doubt.", "r²SCAN+rVV10": 0.67, "CCSD(T) on a cluster": 0.94, "HSE06-D3(BJ)": 0.83, "rev-vdW-DF2": 0.71, "RPBE": 1.13, "ωB97M-V": 0.82}, {"member": "amorphous SiO₂ with 4.1 OH per nm²; site 3; (*O)₂SiF₂; bond to *O (a back bond)", "note": "Its own record lists a doubt.", "r²SCAN+rVV10": 0.7, "CCSD(T) on a cluster": 0.98, "HSE06-D3(BJ)": 0.87, "rev-vdW-DF2": 0.76, "RPBE": 1.14, "ωB97M-V": 0.85}, {"member": "α-cristobalite SiO₂(101) with 4.9 single silanols per nm²; site 1; (*O)₂SiF₂; bond to *O (a back bond)", "note": "Its own record lists a doubt.", "r²SCAN+rVV10": 0.7, "CCSD(T) on a cluster": 1.01, "HSE06-D3(BJ)": 0.86, "rev-vdW-DF2": 0.79, "RPBE": 1.24, "ωB97M-V": 0.85}, {"member": "β-Si₃N₄(0001) with 6.0 NH₂ and 6.0 NH per nm²; site 1; (*N)₂SiF₂; bond to *N (a back bond)", "note": "Its own record lists a doubt.", "r²SCAN+rVV10": 0.22, "HSE06-D3(BJ)": 0.46, "RPBE": 1.02, "ωB97M-V": 0.34}]}, {"quantity": "the adsorption energy, in eV", "methods_and_checks": [{"for": ["Si(100)-(2×1), with one H on each dimer atom; site 1; (*Si)₂SiF₂; bond to *Si (a back bond)", "Si(111), with one H on each top Si atom; site 1; (*Si)₂SiF₂; bond to *Si (a back bond)", "Si₀.₅Ge₀.₅(100)-(2×1), with one H on each dimer atom; site 1; (*Ge)₂GeF₂; bond to *Ge (a back bond)", "Si₀.₅Ge₀.₅(100)-(2×1), with one H on each dimer atom; site 2; (*Ge)(*Si)SiF₂; bond to *Ge (a back bond)", "Si₀.₅Ge₀.₅(100)-(2×1), with one H on each dimer atom; site 3; (*Si)₂GeF₂; bond to *Si (a back bond)", "Si₀.₅Ge₀.₅(100)-(2×1), with one H on each dimer atom; site 4; (*Ge)₂SiF₂; bond to *Ge (a back bond)", "amorphous SiO₂ with 4.1 OH per nm²; site 1; (*O)₂SiF₂; bond to *O (a back bond)", "amorphous SiO₂ with 4.1 OH per nm²; site 3; (*O)₂SiF₂; bond to *O (a back bond)", "α-cristobalite SiO₂(101) with 4.9 single silanols per nm²; site 1; (*O)₂SiF₂; bond to *O (a back bond)"], "about": "Plane-wave PAW DFT on slabs in the DFT code, with no zero-point terms. A learned potential proposed the structures, r²SCAN+rVV10 converged them, and any other method is a single point on those. Where 17 saddles from the same search were set against experiments, mostly for small molecules on silicon and metals, r²SCAN+rVV10's energy from the gas was off by 0.38 eV on average (70% of their mean size), and too low in 16. Against seven measured activation energies of eliminations from silanes, halodisilanes and germanes in the gas, r²SCAN+rVV10 with zero-point terms was off by 0.18 eV on average (8%), and missed our mark on the changes between like reactions (0.28 eV off, or about 100% of their mean size). On those molecules ωB97M-V (7%) and CCSD(T) (5%) met our marks. The highest step of one atom's removal didn't predict the measured activation energies of eight whole etches of Si and SiO₂, and missed our mark. Three of those, all by halogens or their atoms, had a stage for which no path to a stable product was found, and the other five were off by 0.8 eV on average (about 80%). RPBE has no dispersion term, so can put a state that dispersion binds, as it does a large adsorbed molecule, far too high. The methods' agreement is therefore also counted without it. A value “on a cluster” is a hybrid's on the slab, corrected to the named method on a cluster that is cut from it, and so isn't independent of that hybrid's."}, {"for": ["β-Si₃N₄(0001) with 6.0 NH₂ and 6.0 NH per nm²; site 1; (*N)₂SiF₂; bond to *N (a back bond)"], "about": "Plane-wave PAW DFT on slabs in the DFT code, with no zero-point terms. A learned potential proposed the structures, r²SCAN+rVV10 converged them, and any other method is a single point on those. Where 17 saddles from the same search were set against experiments, mostly for small molecules on silicon and metals, r²SCAN+rVV10's energy from the gas was off by 0.38 eV on average (70% of their mean size), and too low in 16. Against seven measured activation energies of eliminations from silanes, halodisilanes and germanes in the gas, r²SCAN+rVV10 with zero-point terms was off by 0.18 eV on average (8%), and missed our mark on the changes between like reactions (0.28 eV off, or about 100% of their mean size). On those molecules ωB97M-V (7%) and CCSD(T) (5%) met our marks. The highest step of one atom's removal didn't predict the measured activation energies of eight whole etches of Si and SiO₂, and missed our mark. Three of those, all by halogens or their atoms, had a stage for which no path to a stable product was found, and the other five were off by 0.8 eV on average (about 80%). RPBE has no dispersion term, so can put a state that dispersion binds, as it does a large adsorbed molecule, far too high. The methods' agreement is therefore also counted without it."}], "members": [{"member": "Si(100)-(2×1), with one H on each dimer atom; site 1; (*Si)₂SiF₂; bond to *Si (a back bond)", "note": "Its own record lists a doubt.", "r²SCAN+rVV10": -0.3, "CCSD(T) on a cluster": -0.26, "HSE06-D3(BJ)": -0.25, "rev-vdW-DF2": -0.25, "RPBE": 0.02, "ωB97M-V": -0.28}, {"member": "Si(111), with one H on each top Si atom; site 1; (*Si)₂SiF₂; bond to *Si (a back bond)", "r²SCAN+rVV10": -0.28, "CCSD(T) on a cluster": -0.24, "HSE06-D3(BJ)": -0.25, "rev-vdW-DF2": -0.25, "RPBE": -0.07, "ωB97M-V": -0.25}, {"member": "Si₀.₅Ge₀.₅(100)-(2×1), with one H on each dimer atom; site 1; (*Ge)₂GeF₂; bond to *Ge (a back bond)", "note": "Its own record lists a doubt.", "r²SCAN+rVV10": -0.47, "CCSD(T) on a cluster": -0.42, "HSE06-D3(BJ)": -0.4, "rev-vdW-DF2": -0.42, "RPBE": -0.14, "ωB97M-V": -0.44}, {"member": "Si₀.₅Ge₀.₅(100)-(2×1), with one H on each dimer atom; site 2; (*Ge)(*Si)SiF₂; bond to *Ge (a back bond)", "note": "Its own record lists a doubt.", "r²SCAN+rVV10": -0.3, "CCSD(T) on a cluster": -0.27, "HSE06-D3(BJ)": -0.24, "rev-vdW-DF2": -0.24, "RPBE": 0.02, "ωB97M-V": -0.28}, {"member": "Si₀.₅Ge₀.₅(100)-(2×1), with one H on each dimer atom; site 3; (*Si)₂GeF₂; bond to *Si (a back bond)", "note": "Its own record lists a doubt.", "r²SCAN+rVV10": -0.47, "CCSD(T) on a cluster": -0.41, "HSE06-D3(BJ)": -0.39, "rev-vdW-DF2": -0.4, "RPBE": -0.13, "ωB97M-V": -0.43}, {"member": "Si₀.₅Ge₀.₅(100)-(2×1), with one H on each dimer atom; site 4; (*Ge)₂SiF₂; bond to *Ge (a back bond)", "note": "Its own record lists a doubt.", "r²SCAN+rVV10": -0.3, "CCSD(T) on a cluster": -0.25, "HSE06-D3(BJ)": -0.24, "rev-vdW-DF2": -0.24, "RPBE": 0.03, "ωB97M-V": -0.28}, {"member": "amorphous SiO₂ with 4.1 OH per nm²; site 1; (*O)₂SiF₂; bond to *O (a back bond)", "note": "Its own record lists a doubt.", "r²SCAN+rVV10": -0.68, "CCSD(T) on a cluster": -0.59, "HSE06-D3(BJ)": -0.61, "rev-vdW-DF2": -0.61, "RPBE": -0.28, "ωB97M-V": -0.6}, {"member": "amorphous SiO₂ with 4.1 OH per nm²; site 3; (*O)₂SiF₂; bond to *O (a back bond)", "note": "Its own record lists a doubt.", "r²SCAN+rVV10": -0.76, "CCSD(T) on a cluster": -0.65, "HSE06-D3(BJ)": -0.68, "rev-vdW-DF2": -0.69}, {"member": "α-cristobalite SiO₂(101) with 4.9 single silanols per nm²; site 1; (*O)₂SiF₂; bond to *O (a back bond)", "note": "Its own record lists a doubt.", "r²SCAN+rVV10": -0.67, "CCSD(T) on a cluster": -0.57, "HSE06-D3(BJ)": -0.62, "rev-vdW-DF2": -0.6, "RPBE": -0.35, "ωB97M-V": -0.58}, {"member": "β-Si₃N₄(0001) with 6.0 NH₂ and 6.0 NH per nm²; site 1; (*N)₂SiF₂; bond to *N (a back bond)", "note": "Its own record lists a doubt.", "r²SCAN+rVV10": -0.89, "HSE06-D3(BJ)": -0.83, "rev-vdW-DF2": -0.85, "RPBE": -0.55, "ωB97M-V": -0.75}]}, {"quantity": "the reaction energy, in eV", "methods_and_checks": [{"for": ["Si(100)-(2×1), with one H on each dimer atom; site 1; (*Si)₂SiF₂; bond to *Si (a back bond)", "Si(111), with one H on each top Si atom; site 1; (*Si)₂SiF₂; bond to *Si (a back bond)", "Si₀.₅Ge₀.₅(100)-(2×1), with one H on each dimer atom; site 1; (*Ge)₂GeF₂; bond to *Ge (a back bond)", "Si₀.₅Ge₀.₅(100)-(2×1), with one H on each dimer atom; site 2; (*Ge)(*Si)SiF₂; bond to *Ge (a back bond)", "Si₀.₅Ge₀.₅(100)-(2×1), with one H on each dimer atom; site 3; (*Si)₂GeF₂; bond to *Si (a back bond)", "Si₀.₅Ge₀.₅(100)-(2×1), with one H on each dimer atom; site 4; (*Ge)₂SiF₂; bond to *Ge (a back bond)", "amorphous SiO₂ with 4.1 OH per nm²; site 1; (*O)₂SiF₂; bond to *O (a back bond)", "amorphous SiO₂ with 4.1 OH per nm²; site 3; (*O)₂SiF₂; bond to *O (a back bond)", "α-cristobalite SiO₂(101) with 4.9 single silanols per nm²; site 1; (*O)₂SiF₂; bond to *O (a back bond)"], "about": "Plane-wave PAW DFT on slabs in the DFT code, with no zero-point terms. A learned potential proposed the structures, r²SCAN+rVV10 converged them, and any other method is a single point on those. Where 17 saddles from the same search were set against experiments, mostly for small molecules on silicon and metals, r²SCAN+rVV10's energy from the gas was off by 0.38 eV on average (70% of their mean size), and too low in 16. Against seven measured activation energies of eliminations from silanes, halodisilanes and germanes in the gas, r²SCAN+rVV10 with zero-point terms was off by 0.18 eV on average (8%), and missed our mark on the changes between like reactions (0.28 eV off, or about 100% of their mean size). On those molecules ωB97M-V (7%) and CCSD(T) (5%) met our marks. The highest step of one atom's removal didn't predict the measured activation energies of eight whole etches of Si and SiO₂, and missed our mark. Three of those, all by halogens or their atoms, had a stage for which no path to a stable product was found, and the other five were off by 0.8 eV on average (about 80%). RPBE has no dispersion term, so can put a state that dispersion binds, as it does a large adsorbed molecule, far too high. The methods' agreement is therefore also counted without it. A value “on a cluster” is a hybrid's on the slab, corrected to the named method on a cluster that is cut from it, and so isn't independent of that hybrid's."}, {"for": ["β-Si₃N₄(0001) with 6.0 NH₂ and 6.0 NH per nm²; site 1; (*N)₂SiF₂; bond to *N (a back bond)"], "about": "Plane-wave PAW DFT on slabs in the DFT code, with no zero-point terms. A learned potential proposed the structures, r²SCAN+rVV10 converged them, and any other method is a single point on those. Where 17 saddles from the same search were set against experiments, mostly for small molecules on silicon and metals, r²SCAN+rVV10's energy from the gas was off by 0.38 eV on average (70% of their mean size), and too low in 16. Against seven measured activation energies of eliminations from silanes, halodisilanes and germanes in the gas, r²SCAN+rVV10 with zero-point terms was off by 0.18 eV on average (8%), and missed our mark on the changes between like reactions (0.28 eV off, or about 100% of their mean size). On those molecules ωB97M-V (7%) and CCSD(T) (5%) met our marks. The highest step of one atom's removal didn't predict the measured activation energies of eight whole etches of Si and SiO₂, and missed our mark. Three of those, all by halogens or their atoms, had a stage for which no path to a stable product was found, and the other five were off by 0.8 eV on average (about 80%). RPBE has no dispersion term, so can put a state that dispersion binds, as it does a large adsorbed molecule, far too high. The methods' agreement is therefore also counted without it."}], "members": [{"member": "Si(100)-(2×1), with one H on each dimer atom; site 1; (*Si)₂SiF₂; bond to *Si (a back bond)", "note": "Its own record lists a doubt.", "r²SCAN+rVV10": -1.29, "CCSD(T) on a cluster": -1.27, "HSE06-D3(BJ)": -1.06, "rev-vdW-DF2": -1.11, "RPBE": -0.74, "ωB97M-V": -1.32}, {"member": "Si(111), with one H on each top Si atom; site 1; (*Si)₂SiF₂; bond to *Si (a back bond)", "r²SCAN+rVV10": -1.24, "CCSD(T) on a cluster": -1.27, "HSE06-D3(BJ)": -1.03, "rev-vdW-DF2": -1.07, "RPBE": -0.73, "ωB97M-V": -1.3}, {"member": "Si₀.₅Ge₀.₅(100)-(2×1), with one H on each dimer atom; site 1; (*Ge)₂GeF₂; bond to *Ge (a back bond)", "note": "Its own record lists a doubt.", "r²SCAN+rVV10": -0.16, "CCSD(T) on a cluster": -0.04, "HSE06-D3(BJ)": 0.05, "rev-vdW-DF2": -0.03, "RPBE": 0.24, "ωB97M-V": -0.13}, {"member": "Si₀.₅Ge₀.₅(100)-(2×1), with one H on each dimer atom; site 2; (*Ge)(*Si)SiF₂; bond to *Ge (a back bond)", "note": "Its own record lists a doubt.", "r²SCAN+rVV10": -1.12, "CCSD(T) on a cluster": -1.09, "HSE06-D3(BJ)": -0.89, "rev-vdW-DF2": -0.9, "RPBE": -0.52, "ωB97M-V": -1.13}, {"member": "Si₀.₅Ge₀.₅(100)-(2×1), with one H on each dimer atom; site 3; (*Si)₂GeF₂; bond to *Si (a back bond)", "note": "Its own record lists a doubt.", "r²SCAN+rVV10": -0.34, "CCSD(T) on a cluster": -0.27, "HSE06-D3(BJ)": -0.12, "rev-vdW-DF2": -0.21, "RPBE": 0.1, "ωB97M-V": -0.34}, {"member": "Si₀.₅Ge₀.₅(100)-(2×1), with one H on each dimer atom; site 4; (*Ge)₂SiF₂; bond to *Ge (a back bond)", "note": "Its own record lists a doubt.", "r²SCAN+rVV10": -1.16, "CCSD(T) on a cluster": -1.11, "HSE06-D3(BJ)": -0.93, "rev-vdW-DF2": -0.97, "RPBE": -0.64, "ωB97M-V": -1.15}, {"member": "amorphous SiO₂ with 4.1 OH per nm²; site 1; (*O)₂SiF₂; bond to *O (a back bond)", "note": "Its own record lists a doubt.", "r²SCAN+rVV10": -0.69, "CCSD(T) on a cluster": -0.6, "HSE06-D3(BJ)": -0.58, "rev-vdW-DF2": -0.62, "RPBE": -0.48, "ωB97M-V": -0.62}, {"member": "amorphous SiO₂ with 4.1 OH per nm²; site 3; (*O)₂SiF₂; bond to *O (a back bond)", "note": "Its own record lists a doubt. It's to the lowest product found, which is at another bond or site than the path. The path's own is -0.60 eV in r²SCAN+rVV10.", "CCSD(T) on a cluster": -0.54, "HSE06-D3(BJ)": -0.56, "rev-vdW-DF2": -0.58, "RPBE": -0.44, "ωB97M-V": -0.58}, {"member": "α-cristobalite SiO₂(101) with 4.9 single silanols per nm²; site 1; (*O)₂SiF₂; bond to *O (a back bond)", "note": "Its own record lists a doubt. It's to the lowest product found, which is at another bond or site than the path. The path's own is -0.33 eV in r²SCAN+rVV10.", "r²SCAN+rVV10": -0.5, "CCSD(T) on a cluster": -0.43, "HSE06-D3(BJ)": -0.39, "rev-vdW-DF2": -0.44, "RPBE": -0.29, "ωB97M-V": -0.43}, {"member": "β-Si₃N₄(0001) with 6.0 NH₂ and 6.0 NH per nm²; site 1; (*N)₂SiF₂; bond to *N (a back bond)", "note": "Its own record lists a doubt. It's to the lowest product found. The path's own is -1.04 eV in r²SCAN+rVV10. The lowest product also has Si85–N148 formed, and Si85–N99 parted, which its energy includes.", "r²SCAN+rVV10": -1.63, "HSE06-D3(BJ)": -1.41, "rev-vdW-DF2": -1.46, "RPBE": -1.49, "ωB97M-V": -1.59}]}]}